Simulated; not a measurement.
{"formula": "YScBr3", "space_group": "C2/m", "property": "band gap", "method": {"name": "HSE06, without phonons or spin–orbit coupling, but for the values that name the coupling", "program": "dft", "known_error": "In our tests on 150 semiconductors to which it gave 1 to 4 eV, HSE06 missed the measured gap by 0.3 eV on average, and was up to about 1 eV too narrow in ionic ones."}, "notes": ["HSE06's band edges were sought on its k-mesh, at points where the ground state's bands lie at or near their edges, and where its own levels pointed to a narrower gap. So a place that symmetry doesn't fix is usually taken from those bands, and is only rough.", "Coordinates of k are in the reciprocal axes of the conventional cell."], "values": {"band_gap_eV": 1.06, "gap_type": "indirect", "valence_top_at": "Γ", "conduction_bottom_at": "near k = (0, 0.43, 0)", "least_direct_gap_eV": 1.22, "least_direct_gap_at": "Γ", "band_gap_with_spin_orbit_eV": 1.05}, "structure": {"cell": {"a": 16.587, "b": 3.738, "c": 10.658, "beta": 120.86}, "sites": [["Y", "4i", 0.1318, 0, 0.2826], ["Sc", "4i", 0.4262, 0, 0.0421], ["Br", "4i", 0.0481, 0, 0.7471], ["Br", "4i", 0.2154, 0, 0.1115], ["Br", "4i", 0.3402, 0, 0.4871]], "relaxed_in": "r²SCAN+rVV10", "starting_structure": "a calculated one from the Alexandria database"}, "ground_state": {"method": "r²SCAN+rVV10", "program": "dft", "energy_above_hull_meV_per_atom": 22, "band_gap_eV": 0.73, "magnetic_order": "none"}, "notes_on_the_results": {"notes": ["The gap with spin–orbit coupling is HSE06's, less the 0.01 eV that the coupling takes from the gap in r²SCAN on this structure."]}, "run_times": {"this_property": ["HSE06 single point with band energies (10 atoms, 81 k-points, bands at 9 k-points): 22 s on 16 vCPUs (Intel Xeon).", "r²SCAN single point, 2 runs (10 atoms): 7 s (36 k-points) and 12 s (144 k-points) on 4 vCPUs (Intel Xeon).", "r²SCAN single point with band energies (10 atoms, 81 k-points, bands at 132 k-points): 9 s on 16 vCPUs (Intel Xeon).", "r²SCAN single point with band energies, 2 runs (10 atoms, 81 k-points, bands at 15 k-points): 8 to 13 s each on 4 vCPUs (Intel Xeon).", "r²SCAN+SOC single point with band energies (10 atoms, 60 k-points, with a search for the band edges over many further k-points): 17 s on 16 vCPUs (Intel Xeon).", "Together these used 15 vCPU-minutes.", "Of these, the runs added for a study of the band edges with spin–orbit coupling (methods run: r²SCAN, r²SCAN+SOC) used 9.6 vCPU-minutes.", "A calculation may also rest on runs that weren't added for it."]}}